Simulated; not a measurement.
{"formula": "Sr4GeSe5", "space_group": "I4", "property": "lattice thermal conductivity", "of": {"temperature_K": 300}, "method": {"name": "harmonic phonons by finite displacements in r²SCAN+rVV10", "program": "Our DFT code for the forces and phonopy 4.13 for the interpolation, with our own scripts for the force constants and sums", "known_error": "In our tests of r²SCAN, 11 of 136 crystals with a measured structure had an imaginary mode, and in 7 crystals whose lowest mode was at 20i to 73i cm⁻¹, VASP's lay within 9 cm⁻¹ of it."}, "notes": ["Wavevectors q are in the reciprocal axes of the conventional cell.", "The remaining notes are on the crystal's structure and ground state.", "The gap in r²SCAN+rVV10 is typically 20 to 30% too narrow, by our tests."], "structure": {"cell": {"a": 9.719, "c": 6.2}, "sites": [["Sr", "8c", 0.0997, 0.3, 0], ["Ge", "2a", 0, 0, 0.4629], ["Se", "2a", 0, 0, 0.056], ["Se", "8c", 0.0968, 0.2913, 0.4988]], "relaxed_in": "r²SCAN+rVV10", "starting_structure": "a calculated one from the Alexandria database"}, "values": {"conductivity_W_per_m_K": null}, "ground_state": {"method": "r²SCAN+rVV10", "program": "our DFT code", "energy_above_hull_meV_per_atom": 57, "magnetic_order": "none"}, "notes_on_the_results": {"notes": ["No conductivity was calculated, since the Boltzmann equation needs every phonon to be real.", "There are imaginary modes at 2 of the 5 wavevectors that were calculated. The lowest calculated mode is 22i cm⁻¹ at q = (0, 0, 2/3). It has 60% of its kinetic energy on Ge, 30% on Se and 10% on Sr, and moves the atoms mostly perpendicular to c. Ge moves furthest. So the crystal would probably distort at 0 K, unless zero-point motion prevents it. Heat can make such a structure stable, which harmonic phonons can't show."]}, "run_times": {"this_property": ["Our DFT code, r²SCAN+rVV10 single point, 18 runs (10 atoms): from 15 s (48 k-points) to 33 s (64 k-points) on 4 vCPUs (AMD EPYC), summing to 8.3 min.", "Our DFT code, r²SCAN+rVV10 single point, 71 runs: from 11 s (20 atoms, 32 k-points) to 26 s (30 atoms, 16 k-points) on 16 vCPUs (AMD EPYC), summing to 22 min.", "Our DFT code, r²SCAN DFPT permittivity and Born charges with their ground state (10 atoms, 48 k-points, further k-points of its own for the field's response): 38 s on 16 vCPUs (AMD EPYC).", "phonopy, phonon spectrum and thermal properties from given force constants (10 atoms): 3 s on 4 vCPUs (AMD EPYC).", "phonopy, phonon density of states from given force constants (10 atoms): 2 s on 4 vCPUs (AMD EPYC).", "Together these used 6.5 vCPU-hours."]}}